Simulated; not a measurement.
{"formula": "C4H5EuN2O7S", "space_group": "P2_1/c", "property": "Bader charges", "method": {"name": "r²SCAN+rVV10, with Bader's analysis of the density", "program": "our DFT code", "known_error": "In our tests on over 100 crystals, our DFT code's and VASP's mean charges of an element differed by 0.01 e in the median, and by about 0.3 e at most, in perchlorates, where our DFT code's match a calculation with all the electrons."}, "notes": ["Sites are numbered by element in the order of the structure's list, and are given only where an element's atoms differ by 0.05 e or more.", "A Bader charge is not an oxidation state: in a salt it's usually smaller, and in an alloy it also counts how the atoms share the space.", "Our own script averages the atoms' charges, and gives any maximum of the density on a bond between two like atoms of a non-metal or metalloid to those atoms.", "Electrons between the atoms, as in an electride, count as an atom's unless the density has a maximum there.", "The remaining notes are on the crystal's structure and ground state.", "r²SCAN can make the volume of a compound of divalent Eu 5% too small. It also binds trivalent Eu too weakly, by about 0.6 eV for each Eu atom beyond its usual error, in our test against measurement."], "caution": "The crystal's structure or ground state is in some doubt; see the notes after the results.", "structure": {"cell": {"a": 11.147, "b": 6.498, "c": 12.144, "beta": 107.96}, "sites": [["Eu", "4e", 0.1623, 0.1359, 0.1064], ["C", "4e", 0.2798, 0.2223, 0.8924], ["C", "4e", 0.3937, 0.2318, 0.9932], ["C", "4e", 0.4813, 0.7382, -0.0032], ["C", "4e", 0.4954, 0.2232, 0.1754], ["O", "4e", 0.0434, 0.0154, 0.2282], ["O", "4e", 0.0531, 0.6799, 0.5077], ["O", "4e", 0.1304, 0.0062, 0.6003], ["O", "4e", 0.1808, 0.1571, 0.912], ["O", "4e", 0.2005, 0.6174, 0.9419], ["O", "4e", 0.2632, 0.7029, 0.6274], ["O", "4e", 0.2869, 0.222, 0.2955], ["N", "4e", 0.3811, 0.2083, 0.1015], ["N", "4e", 0.4192, 0.7456, 0.8813], ["H", "4e", 0.0347, 0.0622, 0.8059], ["H", "4e", 0.0823, 0.5305, 0.8077], ["H", "4e", 0.325, 0.7257, 0.8455], ["H", "4e", 0.4308, 0.7166, 0.0585], ["H", "4e", 0.4799, 0.7137, 0.2321], ["S", "4e", 0.1632, 0.6748, 0.0427]], "relaxed_in": "r²SCAN+rVV10", "starting_structure": "a measured one from the Crystallography Open Database"}, "values": {"mean_charges_e": {"Eu": 2.22, "C": 0.93, "O": -1.36, "N": -1.33, "H": 0.42, "S": 4.09}, "charges_of_unlike_sites_e": {"C1": 1.75, "C2": 0.45, "C3": 0.43, "C4": 1.11, "O1": -1.27, "O2": -1.42, "O3": -1.42, "O4": -1.27, "O5": -1.42, "O6": -1.41, "O7": -1.28, "H1": 0.64, "H2": 0.64, "H3": 0.51, "H4": 0.15, "H5": 0.15}, "mean_basin_volumes_Å3": {"Eu": 14.7, "C": 7.9, "O": 16.1, "N": 13.9, "H": 3.5, "S": 3.5}}, "ground_state": {"method": "r²SCAN+rVV10", "program": "our DFT code", "energy_above_hull_meV_per_atom": 100, "magnetic_order": "ferromagnetic", "kind_of_order_is_decided_in_this_method": false}, "notes_on_the_results": {"notes": ["The remaining notes are on the crystal's structure and ground state.", "Its Eu has a moment of about 6 μB, which marks it as trivalent, or nearly so. The real trivalent ion has no moment in its ground state, since its orbital moment, which is left out here, cancels its spin. r²SCAN+rVV10 also puts its one empty majority-spin 4f level at or just above the Fermi level, which closes any real gap or makes it far too narrow.", "The magnetic order is undecided, since the lowest states are too close to rank with confidence.", "The ground state's Fermi level lies about 0.2 eV below a gap of about 3.7 eV, with 4 holes between them for every 80 atoms. A functional without exact exchange, or a high symmetry, can spread out a carrier that the real crystal traps. r²SCAN puts europium's filled 4f states too high, which often closes a gap, and then makes its magnetic order unreliable. In that functional the crystal's electrons nearly fill whole bands, so the real one may well be a semiconductor.", "r²SCAN+rVV10 can choose the wrong magnetic order in a metal."]}, "run_times": {"this_property": ["Our DFT code, r²SCAN+rVV10 single point with Bader charges (80 atoms, 120 k-points, spin-polarised): 8.8 min on 16 vCPUs (AMD EPYC)."]}}